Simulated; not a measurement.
{"formula": "VNi2Al5", "space_group": "I4/mmm", "property": "Bader charges", "method": {"name": "r²SCAN, with Bader's analysis of the density", "program": "our DFT code", "known_error": "In our tests on over 100 crystals, our DFT code's and VASP's mean charges of an element differed by 0.01 e in the median, and by about 0.3 e at most, in perchlorates, where our DFT code's match a calculation with all the electrons."}, "notes": ["Sites are numbered by element in the order of the structure's list, and are given only where an element's atoms differ by 0.05 e or more.", "A Bader charge is not an oxidation state: in a salt it's usually smaller, and in an alloy it also counts how the atoms share the space.", "Our own script averages the atoms' charges, and gives any maximum of the density on a bond between two like atoms of a non-metal or metalloid to those atoms.", "Electrons between the atoms, as in an electride, count as an atom's unless the density has a maximum there."], "values": {"mean_charges_e": {"V": 0.04, "Ni": -2.28, "Al": 0.9}, "charges_of_unlike_sites_e": {"Al1": -0.1, "Al2": 1.15}, "mean_basin_volumes_Å3": {"V": 15.0, "Ni": 19.1, "Al": 10.5}}, "structure": {"cell": {"a": 3.885, "c": 14.007}, "sites": [["V", "2a", 0, 0, 0], ["Ni", "4e", 0, 0, 0.2443], ["Al", "2b", 0, 0, 0.5], ["Al", "8g", 0, 0.5, 0.1424]], "relaxed_in": "r²SCAN", "starting_structure": "a calculated one from the Alexandria database"}, "ground_state": {"method": "r²SCAN", "program": "our DFT code", "energy_above_hull_meV_per_atom": 51, "magnetic_order": "none"}, "run_times": {"this_property": ["Our DFT code, r²SCAN single point with Bader charges (8 atoms, 972 k-points): 31 s on 4 vCPUs (AMD EPYC)."]}}